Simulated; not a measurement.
{"formula": "Ca2PdGa3Al4", "space_group": "P-4m2", "property": "orbital make-up of the electronic states", "method": {"name": "r²SCAN, with Löwdin's projections of the states", "program": "our DFT code", "known_error": "In our tests on 61 crystals, our DFT code and VASP agreed within 0.05 eV on a centre and 1 point on a share nine times in ten, but another choice of orbitals often changes a share by 10 to 60% of itself, and typically moves a centre by 0.1 eV, or by 0.3 for an early metal's d and 0.7 for a metal's p."}, "notes": ["Our DFT code projects the states on free atoms' orbitals, made orthogonal by Löwdin's method, and our own script averages over energy, so counts and shares are approximate.", "A shell's centre is the mean energy of the middle 80% of its filled states, over all its element's atoms, and its marks are the means around their 10% and 90% points. Its count includes its share of the bonds, so a formally empty shell has one too.", "Energies are from the Fermi level, and states are counted down to −12 eV, or −17 for Ga 4s, Ga 4p and Al 3p. A shell may have gaps between its marks, so its centre is a mean and needn't be a level. Weight in a distant band can pull a mark far out, and the centre too.", "Densities of states are of both spins, and are converged to about 5%, except beside narrow peaks and in dips. Those at the Fermi level are averaged over about 0.1 eV, so beside a steep edge they take in its tail.", "The rest of the states lies in shells that aren't named, such as most elements' outer s, or in no orbital, as between the atoms. Most metals' empty p shells aren't projected on, so their neighbours' counts and shares take in part of that weight.", "The empty d shell of Ca is projected on for the shares, and not for the counts.", "The d shell of Ca is wide enough to take in part of the neighbours' states, so its weight at the Fermi level can be too high."], "structure": {"cell": {"a": 4.196, "c": 11.04}, "sites": [["Ca", "2g", 0, 0.5, 0.2426], ["Pd", "1a", 0, 0, 0], ["Ga", "1b", 0.5, 0.5, 0], ["Ga", "2g", 0, 0.5, 0.6425], ["Al", "1c", 0.5, 0.5, 0.5], ["Al", "1d", 0, 0, 0.5], ["Al", "2g", 0, 0.5, 0.8713]], "relaxed_in": "r²SCAN", "starting_structure": "a calculated one from the Alexandria database"}, "values": {"filled_shells": {"Pd 4d": {"electrons_per_atom": 9.4, "centre_eV": -3.57, "lower_mark_eV": -4.8, "upper_mark_eV": -2.0}, "Ga 4s": {"electrons_per_atom": 1.1, "centre_eV": -6.99, "lower_mark_eV": -9.4, "upper_mark_eV": -2.5}, "Ga 4p": {"electrons_per_atom": 2.6, "centre_eV": -3.1, "lower_mark_eV": -6.6, "upper_mark_eV": -0.7}, "Al 3p": {"electrons_per_atom": 2.2, "centre_eV": -3.47, "lower_mark_eV": -8.2, "upper_mark_eV": -0.7}}, "states_at_the_fermi_level_per_eV_per_atom": 0.27, "mean_states_per_eV_per_atom_in_ranges_from_the_fermi_level": {"−1.5 to 0 eV": 0.37, "−0.3 to 0 eV": 0.27, "0 to 0.3 eV": 0.26, "0 to 1.5 eV": 0.29}, "shares_at_the_fermi_level_percent": {"Al 3p": 32, "Ga 4p": 25, "Ca 3d": 20, "Pd 4d": 7, "Ga 4s": 2, "the rest": 13}, "states_at_the_fermi_level_per_eV_per_atom_of_its_element": {"Ca 3d": 0.27, "Pd 4d": 0.2, "Ga 4s": 0.02, "Ga 4p": 0.23, "Al 3p": 0.22}}, "ground_state": {"method": "r²SCAN", "program": "our DFT code", "energy_above_hull_meV_per_atom": 78, "magnetic_order": "none"}, "notes_on_the_results": {"notes": ["Within 1.5 eV of the Fermi level the density of states, per eV and atom and averaged over about 0.1 eV, is highest (0.47) at −0.85 eV. Within 1.5 eV of the Fermi level it is lowest (0.21) at +0.30 eV."]}, "run_times": {"this_property": ["Our DFT code, r²SCAN single point with density of states, 2 runs (10 atoms, 324 k-points, 1,536-point k-mesh for the density of states): 23 to 26 s each on 16 vCPUs (AMD EPYC).", "Of these, the runs added for the analysis of the shells (methods run: r²SCAN) used 6.1 vCPU-minutes.", "Of these, the runs added for the analysis of the Fermi level (methods run: r²SCAN) used 6.9 vCPU-minutes.", "A calculation may also rest on runs that weren't added for it."]}}